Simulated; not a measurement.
{"formula": "BeO", "space_group": "P4_2/mnm", "property": "Raman spectrum", "method": {"name": "harmonic modes at Γ, from force constants, Born charges and Raman tensors by perturbation theory in r²SCAN, with Placzek's formula for a powder's areas at 532 nm and 300 K, off resonance", "program": "The DFT code, with our own scripts for the modes, their symmetries and their areas", "known_error": "In our tests on 40 insulators, half of 110 measured Raman lines were met within 1.4%, and nine in ten within 7%; the line of largest area was the one that is measured strongest in 8 of 10 crystals (whose spectra we took from memory), and no efficiency was set against a measured one."}, "notes": ["Strongest means of largest area. Widths aren't calculated, and a narrow line may stand taller.", "Only a few kinds of bond are examined in naming a mode's motion, so it may also stretch others.", "The remaining notes are on the crystal's structure and ground state.", "A real form can lie above another if it is made at high pressure or temperature. DFT can also misrank two forms, as r²SCAN puts rutile above anatase, and hcp Co above bcc.", "The gap in r²SCAN is typically 20 to 30% too narrow, by our tests."], "caution": "The crystal's structure or ground state is in some doubt; see the notes after the results.", "values": {"lines_allowed_by_symmetry": 8, "strongest_line_cm-1": 520, "strongest_line_percent_of_area": 50, "strongest_line_efficiency_1e-9_per_cm_per_sr": 11, "total_efficiency_1e-9_per_cm_per_sr": 21, "lines": [{"frequency_cm-1": 189, "symmetry": "B1g", "area_percent_of_strongest": 28, "kinetic_energy_and_motion": "O 77%, Be 23%"}, {"frequency_cm-1": 310, "symmetry": "Eg", "area_percent_of_strongest": 2, "kinetic_energy_and_motion": "O 66%, Be 34%"}, {"frequency_cm-1": 520, "symmetry": "B1g", "area_percent_of_strongest": 100, "kinetic_energy_and_motion": "Be 77%, O 23%; stretches Be–O"}, {"frequency_cm-1": 540, "symmetry": "A1g", "area_percent_of_strongest": 2, "kinetic_energy_and_motion": "O 69%, Be 31%"}, {"frequency_cm-1": 729, "symmetry": "B2g", "area_percent_of_strongest": "<1", "kinetic_energy_and_motion": "O 79%, Be 21%"}, {"frequency_cm-1": 771, "symmetry": "Eg", "area_percent_of_strongest": 20, "kinetic_energy_and_motion": "Be 66%, O 34%; stretches Be–O"}, {"frequency_cm-1": 799, "symmetry": "A1g", "area_percent_of_strongest": 46, "kinetic_energy_and_motion": "Be 69%, O 31%; stretches Be–O"}, {"frequency_cm-1": 996, "symmetry": "B2g", "area_percent_of_strongest": 3, "kinetic_energy_and_motion": "Be 79%, O 21%"}], "optical_modes_by_where_symmetry_allows_them": {"Raman": "2A1g + 2B1g + 2B2g + 2Eg", "infrared": "A2u + 3Eu", "neither Raman nor infrared": "2A2g + 2B1u"}, "mean_electronic_permittivity": 2.88}, "measured": ["Measured on BeO (P63mc): electronic permittivity 2.9 (square of refractive index).", "Measured on BeO (P63mc): electronic permittivity 2.95 (square of refractive index).", "Measured on BeO (alpha, P63mc): electronic permittivity 3 (300 K, approximate)."], "structure": {"cell": {"a": 4.604, "c": 2.683}, "sites": [["Be", "4f", 0.1733, 0.1733, 0], ["O", "4g", 0.1889, 0.8111, 0]], "relaxed_in": "r²SCAN", "starting_structure": "a calculated one from the Materials Project"}, "ground_state": {"method": "r²SCAN", "program": "dft", "energy_above_hull_meV_per_atom": 15, "magnetic_order": "none"}, "notes_on_the_results": {"notes": ["In the vibration at 520 cm⁻¹, with the largest move of an atom taken as 0.1 Å, the first-order changes of length include −0.10 to +0.10 Å for Be–O (1.61 to 1.67 Å long, and changing most at 1.67).", "A separate calculation of its harmonic spectrum, by frozen waves, found no imaginary mode at its own wavevectors.", "The remaining notes are on the crystal's structure and ground state.", "The crystal lies 15 meV per atom above another structure of this formula, a measured one (COD 9008861) in space group P6_3mc."]}, "run_times": {"this_property": ["r²SCAN DFPT Γ-point phonons, permittivity and Born charges with their ground state (8 atoms, 160 k-points, further k-points of its own for the field's response): 12 s on 4 vCPUs (AMD EPYC).", "r²SCAN DFPT Raman tensors and χ⁽²⁾ with their ground state (8 atoms, 96 k-points, 200-point k-mesh for the density and further k-points of its own for the field's response): 10 s on 16 vCPUs (AMD EPYC).", "Together these used 3.5 vCPU-minutes."]}}